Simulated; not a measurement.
{"formula": "TaVS", "space_group": "P2_1/c", "property": "electric field gradients and quadrupole couplings", "method": {"name": "r²SCAN", "program": "dft", "known_error": "In our tests on 74 crystals, 83 quadrupole couplings of various elements lay typically 10% from the measured ones, and within 25% four times in five, though small ones can be far off."}, "notes": ["The gradients are for atoms at rest. Vzz is the tensor's principal value of largest size. A coupling is the size of eQVzz/h, for the isotope's tabulated quadrupole moment Q (Stone, IAEA, INDC(NDS)-0833, 2021).", "Spin–orbit coupling is left out, which can move the gradients at and beside Ta. In our tests it moved some heavy elements' by next to nothing, and Bi's in Bi₂Se₃ by over half."], "caution": "Some of these results are doubtful; see the notes after them.", "values": {"sites": {"Ta": {"Vzz_1e21_V_per_m2": 16.9, "asymmetry": 0.38, "isotope": "181Ta", "quadrupole_coupling_size_MHz": 1294, "highest_NQR_line_MHz": 273}, "V": {"Vzz_1e21_V_per_m2": 2.63, "asymmetry": 0.34, "Vzz_axis": "at 83° to its shortest bond (to S)", "isotope": "51V", "quadrupole_coupling_size_MHz": 3.31, "highest_NQR_line_MHz": 0.702}, "S": {"Vzz_1e21_V_per_m2": -2.6, "asymmetry": 0.77, "isotope": "33S", "quadrupole_coupling_size_MHz": 4.37, "highest_NQR_line_MHz": 2.39}}}, "structure": {"cell": {"a": 5.647, "b": 5.11, "c": 6.343, "beta": 106.38}, "sites": [["Ta", "4e", 0.0396, 0.2467, 0.3866], ["V", "4e", 0.3843, 0.7496, 0.471], ["S", "4e", 0.3444, 0.0784, 0.2113]], "relaxed_in": "r²SCAN", "starting_structure": "a calculated one from the Alexandria database"}, "ground_state": {"method": "r²SCAN", "program": "dft", "energy_above_hull_meV_per_atom": 208, "magnetic_order": "none"}, "notes_on_the_results": {"notes": ["By Löwdin's projections, V's d orbitals hold 4.15 electrons, and dxy + dx²−y² − (dxz + dyz)/2 − dz² is +0.09, with z along the axis of Vzz. These counts move charge from anions to cations, so they compare only between sites with like neighbours, and to about 0.03 electron. A positive imbalance makes Vzz more positive, but uneven p orbitals, which aren't counted, often outweigh it.", "At Ta and S, a coarser mesh of k-points may change the gradient by up to a quarter, or by 0.04 × 10²¹ V/m² where it is small."]}, "run_times": {"this_property": ["r²SCAN single point with electric field gradients, 2 runs (12 atoms): 11 s (504 k-points) and 20 s (1,100 k-points) on 16 vCPUs (AMD EPYC).", "r²SCAN single point (12 atoms, 504 k-points): 15 s on 16 vCPUs (AMD EPYC).", "Together these used 12 vCPU-minutes."]}}